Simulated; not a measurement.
{"material": "K₀.₅Ag₀.₅NbO₃/YScO₃ on GdScO₃(001)", "family": "junctions of perovskite oxides", "design": {"substrate": "GdScO3", "face": "001", "first": "K0.5Ag0.5NbO3", "second": "YScO3"}, "junction": "K₀.₅Ag₀.₅NbO₃/YScO₃ on GdScO₃(001)", "structure": "perovskite", "substrate": "GdScO₃", "face": "(001)", "method": {"program": "dft", "version": "0.2.0 for most permittivities and relaxations of superlattices", "settings": "PAW at 520 eV. Each layer is relaxed in r²SCAN as a strained bulk crystal. Its band edges are those of a dielectric-dependent hybrid, which is PBE0 with its share of exact exchange set once to the inverse of the layer's electronic permittivity in r²SCAN. r²SCAN adds the shifts from a finer k-mesh and from spin–orbit coupling. The potentials at the atoms of an r²SCAN superlattice line up the two layers, whose middles are held while the interfaces relax, and the barriers are the mean of its two interfaces'."}, "check_against_measurements": {"summary": "The barrier for holes was compared with five measured junctions (Schafranek et al., 2011; Treske et al., 2015; Baniecki et al., 2017; Kim et al., 2019; Hoffmann et al., 2026), which are too few for a verdict. Two of the five are photoemission values that their authors think 0.3 and 0.4 eV too small, and two more junctions were left out since laboratories disagree. Its mean error was 0.58 eV in a value, more than the measured values' mean size of 0.34 eV, and 0.43 eV in a change between two junctions, which beats predicting no change (0.73 eV) only through one of the five. Two barriers calculated as 1.1 eV were measured as 0.16 and 0.30 eV, and one calculated as −0.54 eV as 0.15 eV. HSE06, which hadn't been chosen beforehand, did better on the same five, with 0.37 eV in a value and 0.16 eV in a change. The barrier for electrons did worse than predicting no change, with a mean error of 1.2 eV on six junctions, whose values were derived from valence offsets and gaps, or from tunnelling fits that their authors call underestimates (Kim et al., 2017 and 2019; Cho et al., 2021). Alloys and the gaps are unchecked.", "properties": {"barrier for holes": {"bar": "missed, with too few cases, an error in a change of 0.43 eV, against a bar of 0.35 and 0.73 for predicting no change, and an error in a value of 0.58 eV, against a bar of 0.17", "least_change_taken_as_resolved": "0.75 eV"}}, "failed": {"barrier for electrons": "an error in a change of 0.83 eV, against a bar of 0.13 and 0.27 for predicting no change"}}, "warnings": "An alloy is one small ordered cell, the interfaces are undoped, and the atoms don't vibrate. Whether a layer could be grown, or would relax its strain, separate or take another structure, is untested. Each bulk layer keeps a centre of inversion, so a ferroelectric is calculated unpolarised. The superlattice's free planes can polarise. In five junctions with a titanate, barring their moves in the plane changed the r²SCAN line-up by up to 0.05 eV. Relaxed in the DFT code's r²SCAN, eleven alloys' lattice constants lay from 0.1% below to 0.8% above the interpolated ones, so an alloy's strains can be out by that much. Two B cations in equal amounts are in rock-salt order, whose gap may be far from a random alloy's. The layers share an AO plane at one interface and a BO₂ plane at the other, and the barriers are the mean of the two. Those planes leave no charge even where the cations' valences differ, so any electron gas is left out.", "definitions": "The barrier for electrons is the second layer's conduction edge less the first's, and that for holes is the first's valence edge less the second's. Of the four methods, the last is the result, and the only one that the check against measurements speaks of. The substrate only sets the lattice in the plane. Strain is positive under tension, against a lattice that in an alloy is interpolated linearly between calculated ones.", "barriers_from_the_first_layer_into_the_second_eV": {"r²SCAN": {"electrons": 2.999, "holes": -0.01}, "HSE06": {"electrons": 3.36, "holes": -0.017}, "dielectric-dependent hybrid": {"electrons": 3.51, "holes": 0.382}, "that hybrid with spin–orbit coupling": {"electrons": 3.521, "holes": 0.395}}, "calculated_alignment": "straddling (type I)", "layers": [{"material": "K₀.₅Ag₀.₅NbO₃", "is_an_ordered_model_of_an_alloy": true, "strains_along_the_cell_vectors_in_the_plane_percent": [-0.04, -0.04], "principal_strains_in_the_plane_percent": [-0.04, -0.04], "strain_along_the_growth_percent": 0.5, "mean_bonds_A": {"Nb–O": 1.987}, "mean_B_O_B_angles_degrees": {"in the plane": 174.3, "across the plane": 173.9}, "electronic_permittivity_r2scan": 6.21, "share_of_exact_exchange": 0.161, "orbitals_of_the_edges_r2scan": {"valence": {"O 2p": 0.813, "Ag 4d": 0.185}, "conduction": {"Nb 4d": 1.0}}, "gap_eV": {"r²SCAN": 1.866, "HSE06": 2.761, "dielectric-dependent hybrid": 2.762, "that hybrid with spin–orbit coupling": 2.736}, "structure_before_relaxing_A": {"symbols": ["O", "O", "O", "O", "O", "O", "O", "O", "O", "O", "O", "O", "Nb", "Nb", "Nb", "Nb", "K", "Ag", "K", "Ag"], "cell": [[5.601, 0.0, 0.0], [0.0, 5.601, 0.0], [0.0, 0.0, 7.925698]], "positions": [[1.260225, 1.540275, -0.198138], [4.060725, 1.260225, 0.198138], [1.540275, 4.340775, -0.198138], [4.340775, 4.060725, 0.198138], [0.280056, 0.0, 1.981424], [2.520444, 2.8005, 1.981424], [1.260225, 1.540275, 4.160987], [4.060725, 1.260225, 3.76471], [1.540275, 4.340775, 4.160987], [4.340775, 4.060725, 3.76471], [-0.280056, 0.0, 5.944273], [3.080556, 2.8005, 5.944273], [0.0, 0.0, 0.0], [2.8005, 2.8005, 0.0], [0.0, 0.0, 3.962849], [2.8005, 2.8005, 3.962849], [2.8005, 0.0, 1.981424], [0.0, 2.8005, 1.981424], [2.8005, 0.0, 5.944273], [0.0, 2.8005, 5.944273]]}, "structure_after_relaxing_A": {"symbols": ["O", "O", "O", "O", "O", "O", "O", "O", "O", "O", "O", "O", "Nb", "Nb", "Nb", "Nb", "K", "Ag", "K", "Ag"], "cell": [[5.601, 0.0, 0.0], [0.0, 5.601, 0.0], [0.0, 0.0, 7.963868]], "positions": [[1.351126, 1.449366, 7.857561], [4.151552, 1.351033, -0.00064], [1.449448, 4.249967, 7.964508], [4.249874, 4.151634, 0.106307], [0.058312, 0.089499, 1.990967], [2.712129, 2.74146, 1.990967], [1.351126, 1.449366, 4.088241], [4.151552, 1.351033, 3.982574], [1.449448, 4.249967, 3.981294], [4.249874, 4.151634, 3.875627], [5.542688, -0.089499, 5.972901], [2.888871, 2.85954, 5.972901], [-0.0, 0.0, -0.0], [2.8005, 2.8005, -0.0], [-0.0, 0.0, 3.981934], [2.8005, 2.8005, 3.981934], [2.805553, -0.004882, 1.990967], [0.003875, 2.796438, 1.990967], [2.795447, 0.004882, 5.972901], [-0.003875, 2.804562, 5.972901]]}}, {"material": "YScO₃", "is_an_ordered_model_of_an_alloy": false, "strains_along_the_cell_vectors_in_the_plane_percent": [0.48, 0.48], "principal_strains_in_the_plane_percent": [0.48, 0.48], "strain_along_the_growth_percent": -0.16, "mean_bonds_A": {"Sc–O": 2.104}, "mean_B_O_B_angles_degrees": {"in the plane": 141.7, "across the plane": 136.4}, "electronic_permittivity_r2scan": 4.35, "share_of_exact_exchange": 0.23, "orbitals_of_the_edges_r2scan": {"valence": {"O 2p": 0.987, "Y 4d": 0.008}, "conduction": {"O 2p": 0.058, "Sc 3d": 0.826, "Y 4d": 0.115}}, "gap_eV": {"r²SCAN": 4.855, "HSE06": 6.103, "dielectric-dependent hybrid": 6.654, "that hybrid with spin–orbit coupling": 6.651}, "structure_before_relaxing_A": {"symbols": ["O", "O", "O", "O", "O", "O", "O", "O", "O", "O", "O", "O", "Sc", "Sc", "Sc", "Sc", "Y", "Y", "Y", "Y"], "cell": [[5.601, 0.0, 0.0], [0.0, 5.601, 0.0], [0.0, 0.0, 7.860178]], "positions": [[1.260225, 1.540275, -0.1965], [4.060725, 1.260225, 0.1965], [1.540275, 4.340775, -0.1965], [4.340775, 4.060725, 0.1965], [0.280056, 0.0, 1.965044], [2.520444, 2.8005, 1.965044], [1.260225, 1.540275, 4.126589], [4.060725, 1.260225, 3.733589], [1.540275, 4.340775, 4.126589], [4.340775, 4.060725, 3.733589], [-0.280056, 0.0, 5.895133], [3.080556, 2.8005, 5.895133], [0.0, 0.0, 0.0], [2.8005, 2.8005, 0.0], [0.0, 0.0, 3.930089], [2.8005, 2.8005, 3.930089], [2.8005, 0.0, 1.965044], [0.0, 2.8005, 1.965044], [2.8005, 0.0, 5.895133], [0.0, 2.8005, 5.895133]]}, "structure_after_relaxing_A": {"symbols": ["O", "O", "O", "O", "O", "O", "O", "O", "O", "O", "O", "O", "Sc", "Sc", "Sc", "Sc", "Y", "Y", "Y", "Y"], "cell": [[5.601, 0.0, 0.0], [0.0, 5.601, 0.0], [0.0, 0.0, 7.870057]], "positions": [[1.087603, 1.717777, 7.345707], [3.888103, 1.082723, 0.52435], [1.712897, 4.518277, 7.345707], [4.513397, 3.883223, 0.52435], [0.721046, 0.316679, 1.967514], [2.079454, 3.117179, 1.967514], [1.087603, 1.717777, 4.459379], [3.888103, 1.082723, 3.410679], [1.712897, 4.518277, 4.459379], [4.513397, 3.883223, 3.410679], [4.879954, -0.316679, 5.902543], [3.521546, 2.483821, 5.902543], [-0.0, -0.0, 0.0], [2.8005, 2.8005, 0.0], [0.0, -0.0, 3.935029], [2.8005, 2.8005, 3.935029], [2.883984, -0.31145, 1.967514], [-0.083484, 2.48905, 1.967514], [2.717016, 0.31145, 5.902543], [0.083484, 3.11195, 5.902543]]}}], "superlattice": {"thicknesses_A": {"K₀.₅Ag₀.₅NbO₃": 21.9, "YScO₃": 25.6}, "atoms_held": [1, 3, 6, 8, 11, 14, 17, 20, 23, 26, 29, 31, 34, 36, 39, 42, 45, 48, 51, 53, 56, 59, 63, 66, 70, 73, 76, 79, 82, 85, 89, 92, 95, 98, 102, 105, 108, 111, 115, 118], "structure_before_relaxing_A": {"symbols": ["O", "O", "O", "O", "O", "O", "O", "O", "O", "O", "O", "O", "O", "O", "O", "O", "O", "O", "O", "O", "O", "O", "O", "O", "O", "O", "O", "O", "O", "O", "O", "O", "O", "Nb", "Nb", "Nb", "Nb", "Nb", "Nb", "Nb", "Nb", "Nb", "Nb", "Nb", "K", "K", "K", "Ag", "Ag", "Ag", "K", "K", "Ag", "Ag", "Ag", "O", "O", "O", "O", "O", "O", "O", "O", "O", "O", "O", "O", "O", "O", "O", "O", "O", "O", "O", "O", "O", "O", "O", "O", "O", "O", "O", "O", "O", "O", "O", "O", "O", "O", "O", "O", "O", "O", "O", "Sc", "Sc", "Sc", "Sc", "Sc", "Sc", "Sc", "Sc", "Sc", "Sc", "Sc", "Sc", "Sc", "Y", "Y", "Y", "Y", "Y", "Y", "Y", "Y", "Y", "Y", "Y", "Y", "Y"], "cell": [[5.601, 0.0, 0.0], [0.0, 5.601, 0.0], [0.0, 0.0, 47.478322]], "positions": [[1.351126, 1.449366, 47.372015], [1.351126, 1.449366, 7.857561], [1.351126, 1.449366, 15.821429], [4.151552, 1.351033, 7.963228], [4.151552, 1.351033, 15.927096], [1.449448, 4.249967, 0.00064], [1.449448, 4.249967, 7.964508], [1.449448, 4.249967, 15.928376], [4.249874, 4.151634, 8.070175], [4.249874, 4.151634, 16.034043], [0.058312, 0.089499, 1.990967], [0.058312, 0.089499, 9.954835], [0.058312, 0.089499, 17.918703], [2.712129, 2.74146, 1.990967], [2.712129, 2.74146, 9.954835], [2.712129, 2.74146, 17.918703], [1.351126, 1.449366, 4.088241], [1.351126, 1.449366, 12.052109], [1.351126, 1.449366, 20.015977], [4.151552, 1.351033, 3.982574], [4.151552, 1.351033, 11.946442], [4.151552, 1.351033, 19.91031], [1.449448, 4.249967, 3.981294], [1.449448, 4.249967, 11.945162], [1.449448, 4.249967, 19.90903], [4.249874, 4.151634, 3.875627], [4.249874, 4.151634, 11.839495], [4.249874, 4.151634, 19.803363], [5.542688, 5.511501, 5.972901], [5.542688, 5.511501, 13.936769], [2.888871, 2.85954, 5.972901], [2.888871, 2.85954, 13.936769], [2.888871, 2.85954, 21.900637], [-0.0, 0.0, -0.0], [-0.0, 0.0, 7.963868], [-0.0, 0.0, 15.927736], [2.8005, 2.8005, 7.963868], [2.8005, 2.8005, 15.927736], [-0.0, 0.0, 3.981934], [-0.0, 0.0, 11.945802], [-0.0, 0.0, 19.90967], [2.8005, 2.8005, 3.981934], [2.8005, 2.8005, 11.945802], [2.8005, 2.8005, 19.90967], [2.805553, 5.596118, 1.990967], [2.805553, 5.596118, 9.954835], [2.805553, 5.596118, 17.918703], [0.003875, 2.796438, 1.990967], [0.003875, 2.796438, 9.954835], [0.003875, 2.796438, 17.918703], [2.795447, 0.004882, 5.972901], [2.795447, 0.004882, 13.936769], [5.597125, 2.804562, 5.972901], [5.597125, 2.804562, 13.936769], [5.597125, 2.804562, 21.900637], [1.087603, 1.717777, 23.343801], [1.087603, 1.717777, 31.213858], [1.087603, 1.717777, 39.083915], [3.888103, 1.082723, 24.392501], [3.888103, 1.082723, 32.262558], [3.888103, 1.082723, 40.132615], [3.888103, 1.082723, 0.52435], [1.712897, 4.518277, 23.343801], [1.712897, 4.518277, 31.213858], [1.712897, 4.518277, 39.083915], [4.513397, 3.883223, 24.392501], [4.513397, 3.883223, 32.262558], [4.513397, 3.883223, 40.132615], [4.513397, 3.883223, 0.52435], [0.721046, 0.316679, 25.835665], [0.721046, 0.316679, 33.705722], [0.721046, 0.316679, 41.575779], [2.079454, 3.117179, 25.835665], [2.079454, 3.117179, 33.705722], [2.079454, 3.117179, 41.575779], [1.087603, 1.717777, 28.32753], [1.087603, 1.717777, 36.197587], [1.087603, 1.717777, 44.067644], [3.888103, 1.082723, 27.27883], [3.888103, 1.082723, 35.148887], [3.888103, 1.082723, 43.018944], [1.712897, 4.518277, 28.32753], [1.712897, 4.518277, 36.197587], [1.712897, 4.518277, 44.067644], [4.513397, 3.883223, 27.27883], [4.513397, 3.883223, 35.148887], [4.513397, 3.883223, 43.018944], [4.879954, 5.284321, 21.900637], [4.879954, 5.284321, 29.770694], [4.879954, 5.284321, 37.640751], [4.879954, 5.284321, 45.510808], [3.521546, 2.483821, 29.770694], [3.521546, 2.483821, 37.640751], [3.521546, 2.483821, 45.510808], [-0.0, -0.0, 23.868151], [-0.0, -0.0, 31.738208], [-0.0, -0.0, 39.608265], [2.8005, 2.8005, 23.868151], [2.8005, 2.8005, 31.738208], [2.8005, 2.8005, 39.608265], [2.8005, 2.8005, -0.0], [-0.0, -0.0, 27.80318], [-0.0, -0.0, 35.673237], [-0.0, -0.0, 43.543294], [2.8005, 2.8005, 27.80318], [2.8005, 2.8005, 35.673237], [2.8005, 2.8005, 43.543294], [2.883984, 5.28955, 25.835665], [2.883984, 5.28955, 33.705722], [2.883984, 5.28955, 41.575779], [5.517516, 2.48905, 25.835665], [5.517516, 2.48905, 33.705722], [5.517516, 2.48905, 41.575779], [2.717016, 0.31145, 21.900637], [2.717016, 0.31145, 29.770694], [2.717016, 0.31145, 37.640751], [2.717016, 0.31145, 45.510808], [0.083484, 3.11195, 29.770694], [0.083484, 3.11195, 37.640751], [0.083484, 3.11195, 45.510808]]}, "structure_after_relaxing_A": {"symbols": ["O", "O", "O", "O", "O", "O", "O", "O", "O", "O", "O", "O", "O", "O", "O", "O", "O", "O", "O", "O", "O", "O", "O", "O", "O", "O", "O", "O", "O", "O", "O", "O", "O", "Nb", "Nb", "Nb", "Nb", "Nb", "Nb", "Nb", "Nb", "Nb", "Nb", "Nb", "K", "K", "K", "Ag", "Ag", "Ag", "K", "K", "Ag", "Ag", "Ag", "O", "O", "O", "O", "O", "O", "O", "O", "O", "O", "O", "O", "O", "O", "O", "O", "O", "O", "O", "O", "O", "O", "O", "O", "O", "O", "O", "O", "O", "O", "O", "O", "O", "O", "O", "O", "O", "O", "O", "Sc", "Sc", "Sc", "Sc", "Sc", "Sc", "Sc", "Sc", "Sc", "Sc", "Sc", "Sc", "Sc", "Y", "Y", "Y", "Y", "Y", "Y", "Y", "Y", "Y", "Y", "Y", "Y", "Y"], "cell": [[5.601, 0.0, 0.0], [0.0, 5.601, 0.0], [0.0, 0.0, 47.478322]], "positions": [[1.157224, 1.502137, 46.930977], [1.351126, 1.449366, 7.857561], [1.29355, 1.486535, 15.762164], [4.151552, 1.351033, 7.963228], [4.099213, 1.33493, 15.971358], [1.618235, 4.427772, -0.537676], [1.449448, 4.249967, 7.964508], [1.431338, 4.266055, 15.904808], [4.249874, 4.151634, 8.070175], [4.220375, 4.155465, 16.067956], [0.178998, 0.140507, 1.944851], [0.058312, 0.089499, 9.954835], [0.156053, 0.116974, 17.931252], [2.53587, 2.74006, 2.055885], [2.712129, 2.74146, 9.954835], [2.542546, 2.732149, 17.9277], [1.278708, 1.483673, 4.17268], [1.351126, 1.449366, 12.052109], [1.323033, 1.446023, 20.241183], [4.095439, 1.292251, 3.943216], [4.151552, 1.351033, 11.946442], [4.013235, 1.130951, 19.828086], [1.448412, 4.288532, 4.032865], [1.449448, 4.249967, 11.945162], [1.761643, 4.439117, 20.222905], [4.263738, 4.129273, 3.833484], [4.249874, 4.151634, 11.839495], [4.487172, 3.93582, 19.517776], [5.509082, 5.49749, 5.98055], [5.542688, 5.511501, 13.936769], [2.892631, 2.85742, 5.98464], [2.888871, 2.85954, 13.936769], [3.283538, 2.677929, 21.760845], [-0.058432, 0.013025, 0.040505], [0.0, 0.0, 7.963868], [0.108996, 0.010615, 15.928387], [2.8005, 2.8005, 7.963868], [2.906854, 2.798008, 15.928568], [0.114233, -0.000385, 4.036618], [0.0, 0.0, 11.945802], [-0.011611, 0.113328, 19.939548], [2.923214, 2.777216, 3.937909], [2.8005, 2.8005, 11.945802], [2.919012, 2.960735, 19.895234], [2.822561, 5.528096, 2.044027], [2.805553, 5.596118, 9.954835], [2.824841, 5.59966, 17.877711], [0.11069, 2.758304, 2.005948], [0.003875, 2.796438, 9.954835], [0.122617, 2.790194, 17.876774], [2.821829, 0.000504, 5.990932], [2.795447, 0.004882, 13.936769], [5.635596, 2.814165, 5.996451], [5.597125, 2.804562, 13.936769], [5.646994, 2.977435, 22.078255], [1.286715, 1.611316, 23.312452], [1.087603, 1.717777, 31.213858], [1.090044, 1.720105, 39.083934], [4.00366, 1.126183, 24.199526], [3.888103, 1.082723, 32.262558], [3.901083, 1.095389, 40.148237], [3.924267, 0.970063, 0.035168], [1.981575, 4.677619, 23.492659], [1.712897, 4.518277, 31.213858], [1.712897, 4.519781, 39.081816], [4.529316, 3.954767, 24.487218], [4.513397, 3.883223, 32.262558], [4.51047, 3.893643, 40.135886], [4.677045, 3.821406, 0.206902], [0.755675, 0.315224, 25.813576], [0.721046, 0.316679, 33.705722], [0.734435, 0.322668, 41.567059], [2.103525, 3.117745, 25.814428], [2.079454, 3.117179, 33.705722], [2.076396, 3.119367, 41.564217], [1.127393, 1.70224, 28.321497], [1.087603, 1.717777, 36.197587], [1.091285, 1.714635, 44.073532], [3.949413, 1.115444, 27.172047], [3.888103, 1.082723, 35.148887], [3.88963, 1.067693, 43.048154], [1.719127, 4.500268, 28.343921], [1.712897, 4.518277, 36.197587], [1.740657, 4.529481, 44.037071], [4.562043, 3.867161, 27.317062], [4.513397, 3.883223, 35.148887], [4.526635, 3.878677, 43.018732], [5.082364, 5.331395, 21.780721], [4.885156, 5.297226, 29.761454], [4.879954, 5.284321, 37.640751], [4.972369, 5.290594, 45.495868], [3.532222, 2.473864, 29.761666], [3.521546, 2.483821, 37.640751], [3.470711, 2.548112, 45.477442], [0.133283, -0.060903, 23.855702], [0.0, 0.0, 31.738208], [0.003791, 0.003389, 39.601455], [2.816518, 2.85314, 23.868897], [2.8005, 2.8005, 31.738208], [2.80156, 2.804278, 39.603263], [2.874237, 2.831286, 0.007721], [0.027927, -0.00326, 27.784388], [0.0, 0.0, 35.673237], [0.035749, -0.009133, 43.514768], [2.826438, 2.811779, 27.7879], [2.8005, 2.8005, 35.673237], [2.791063, 2.803154, 43.52607], [2.944817, 5.319099, 25.714203], [2.883984, 5.28955, 33.705722], [2.897937, 5.287666, 41.580979], [5.529389, 2.482517, 25.836831], [5.517516, 2.48905, 33.705722], [5.516887, 2.490406, 41.565838], [2.823544, 0.405015, 21.984086], [2.712262, 0.309603, 29.774465], [2.717016, 0.31145, 37.640751], [2.746431, 0.321193, 45.490977], [0.094343, 3.115618, 29.741666], [0.083484, 3.11195, 37.640751], [0.069003, 3.093433, 45.532683]]}}, "run_times": ["r²SCAN relaxation of a strained layer in the DFT code, 4 runs (20 atoms): 48 to 117 s each on 16 vCPUs (AMD EPYC, Intel Xeon).", "r²SCAN bands and permittivity of a strained layer in the DFT code, 2 runs (20 atoms): 82 to 256 s each on 16 vCPUs (Intel Xeon).", "r²SCAN, HSE06, dielectric-dependent hybrid and spin–orbit levels of a strained layer in the DFT code, 2 runs (20 atoms): 91 to 192 s each on 16 vCPUs (AMD EPYC, Intel Xeon).", "r²SCAN relaxation of the superlattice (120 atoms): 318 s on 16 vCPUs (Intel Xeon)."]}